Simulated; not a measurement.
{"formula": "Na2MoCl6", "space_group": "R-3", "property": "refractive index and optical absorption", "method": {"name": "r²SCAN+U+rVV10 by independent particles, moved to HSE06's gap, without excitons, local fields, phonons or spin–orbit coupling", "program": "dft", "known_error": "We have no test on magnets, and in our tests on 54 other crystals with direct gaps over 1.2 eV, it missed the refractive index measured below the gap by 3% on average."}, "notes": ["In a magnet one shift for all transitions is crude, and those within an ion's own shell, which colour many such crystals, are missing. Local fields would lower the index and the absorption most for light polarised perpendicular to its layers. In our tests on four layered semiconductors, that index less the one within the layers was 0.2 to 0.6 too high, so a large birefringence may be half the real one, and a small one many times too small or of the wrong sign.", "The onsets share the error of HSE06's gap. In our one test on a magnet of a 4d or 5d metal HSE06's gap was about 2 eV wider than the measured one, and in 44 magnetic insulators of 3d metals it missed by 0.7 eV on average.", "Coordinates of k are in the reciprocal axes of the conventional cell.", "The remaining notes are on the crystal's structure and ground state.", "r²SCAN+U+rVV10 can choose the wrong magnetic order, or give one to a crystal that really has none."], "caution": "Some of these results are doubtful; see the notes after them.", "structure": {"cell": {"a": 6.714, "c": 16.857}, "sites": [["Na", "6c", 0, 0, 0.3169], ["Mo", "3a", 0, 0, 0], ["Cl", "18f", 0.0282, 0.3061, 0.0821]], "relaxed_in": "r²SCAN+U+rVV10 (U = 2.7 eV on Mo)", "starting_structure": "a calculated one, made by putting other elements into a structure from the Materials Project or the Crystallography Open Database and relaxing it with the learned potential PET-OMat"}, "values": {"refractive_index_at_long_wavelengths": 1.95, "electronic_permittivity": 3.78, "refractive_index_at_589_nm": 2.0, "refractive_index_at_589_nm_by_polarisation": {"across c": 1.98, "along c": 2.05}, "birefringence_at_long_wavelengths": 0.004, "birefringence_at_589_nm": 0.076, "abbe_number": null, "onset_of_direct_absorption_at_1_per_μm_eV": 1.64, "onset_above_band_gap_eV": 0.23, "onset_of_direct_absorption_at_10_per_μm_eV": 2.62, "direct_absorption_at_589_nm_per_μm": 0.78, "efficiency_of_an_ideal_solar_cell_0.5_μm_thick_by_direct_absorption_percent": 22.2}, "ground_state": {"method": "r²SCAN+U+rVV10", "program": "dft", "energy_above_hull_meV_per_atom": 20, "magnetic_order": "ferromagnetic"}, "notes_on_the_results": {"notes": ["Every transition is moved up by 0.26 eV, which makes the least direct gap 1.64 eV, as in HSE06. The band gap in HSE06 is 1.41 eV, and without phonons nothing is absorbed between the two.", "The transition across r²SCAN+U+rVV10's least direct gap, at the zone-boundary point k = (0, 0, 1.5), is forbidden or nearly so: its Kane energy 2|p|²/m is under 0.01 eV. The first transition at that point whose mean Kane energy is 1 eV or more lies 2.20 eV higher.", "Up to 9 eV, the mean ε₂, smoothed by 0.1 eV, has peaks of 0.69 at 1.8 eV, 1.2 at 2.6 eV, 3.5 at 5.3 eV and 3.0 at 6.7 eV.", "Light of 589 nm lies above the direct gap, so the index there is the real part of a complex one, which we haven't tested and which can change fast with the wavelength. The mean index rises by 0.0693 from 656 to 486 nm, for an Abbe number of 14.5, which doesn't count, since the crystal absorbs at or near those wavelengths.", "Sunlight (AM1.5G) offers 32.5 mA/cm² above the band gap of 1.41 eV, of which a film 500 nm thick on a mirror, with no reflection at its front, absorbs 21.9 by direct transitions. With only the radiative loss of a perfect absorber with that gap, a film's efficiency would be 22.2%.", "The remaining notes are on the crystal's structure and ground state.", "The crystal lies 20 meV per atom above another structure of this formula, one from Alexandria in space group P2_1/c.", "The gap in r²SCAN+U+rVV10 may be too narrow, but a U on Mo or W can also open a gap in a crystal that is really a metal."]}, "run_times": {"this_property": ["HSE06 single point with band energies, 2 runs (9 atoms, 3×3×3 k-mesh, bands at 4 k-points, spin-polarised): 22 to 23 s each on 16 vCPUs (AMD EPYC).", "PBEsol+U single point, 2 runs (9 atoms, 16 k-points, spin-polarised): 5 to 8 s each on 4 vCPUs.", "PBEsol+U search for the lowest filling of the orbitals (9 atoms, 16 k-points, spin-polarised, light settings): 30 s on 4 vCPUs (AMD EPYC).", "r²SCAN+U+rVV10 single point with independent-particle optics (9 atoms, 256 k-points, 84 bands, k·p interpolation between the k-points, spin-polarised): 16 s on 16 vCPUs (AMD EPYC).", "r²SCAN+U+rVV10 single point with independent-particle optics (9 atoms, 256 k-points, 1 k-point for the optics, 19 empty bands, spin-polarised): 20 s on 16 vCPUs (AMD EPYC).", "Together these used 24 vCPU-minutes."]}}